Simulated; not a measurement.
{"formula": "K2TeClF5", "space_group": "P2_1/c", "property": "refractive index and optical absorption", "method": {"name": "r²SCAN by independent particles, moved to HSE06's gap, without excitons, local fields, phonons or spin–orbit coupling", "program": "dft", "known_error": "In our tests on 54 crystals with direct gaps over 1.2 eV, it missed the refractive index measured below the gap by 3% on average, while Abbe numbers were about a quarter too high, and absorption near the edge was often only half the measured."}, "notes": ["If p, d or f levels of Te form a band edge, spin–orbit coupling mixes them, which can brighten a weak or forbidden transition, though not one that parity forbids, and can shrink the spread between polarisations.", "The onsets share the error of HSE06's gap. In our tests on 19 crystals other than halides to which it gave over 6 eV, HSE06 missed the measured gap, mostly an edge of absorption, by 0.65 eV on average, and was usually too narrow.", "Coordinates of k are in the reciprocal axes of the conventional cell.", "The remaining notes are on the crystal's structure and ground state.", "The gap of a halide in r²SCAN is typically 25 to 35% too narrow, by our tests.", "With spin–orbit coupling a gap in r²SCAN is usually too narrow, so it needn't be nearer the real one than the gap without."], "caution": "Some of these results are doubtful; see the notes after them.", "structure": {"cell": {"a": 4.549, "b": 10.495, "c": 15.427, "beta": 106.06}, "sites": [["K", "4e", 0.1477, 0.0772, 0.3943], ["K", "4e", 0.1791, 0.6564, 0.4217], ["Te", "4e", 0.3287, 0.6315, 0.6809], ["Cl", "4e", 0.3339, 0.1302, 0.5983], ["F", "4e", 0.071, 0.139, 0.9015], ["F", "4e", 0.1196, 0.0057, 0.2278], ["F", "4e", 0.1292, 0.7427, 0.2407], ["F", "4e", 0.3575, 0.504, 0.5863], ["F", "4e", 0.3675, 0.7256, 0.0978]], "relaxed_in": "r²SCAN", "starting_structure": "a measured one from the Crystallography Open Database"}, "values": {"refractive_index_at_long_wavelengths": 1.55, "electronic_permittivity": 2.39, "refractive_index_at_589_nm": 1.56, "refractive_index_at_589_nm_by_polarisation": {"perpendicular to the bc plane": 1.52, "along b": 1.57, "along c": 1.6}, "birefringence_at_long_wavelengths": 0.073, "birefringence_at_589_nm": 0.081, "abbe_number": 45, "onset_of_direct_absorption_at_1_per_μm_eV": 6.09, "onset_above_band_gap_eV": 0.0, "onset_of_direct_absorption_at_10_per_μm_eV": 6.3, "direct_absorption_at_589_nm_per_μm": 0, "efficiency_of_an_ideal_solar_cell_0.5_μm_thick_by_direct_absorption_percent": 0.0}, "ground_state": {"method": "r²SCAN", "program": "dft", "energy_above_hull_meV_per_atom": 0, "magnetic_order": "none"}, "notes_on_the_results": {"notes": ["Every transition is moved up by 0.84 eV, which makes the least direct gap 6.09 eV, as in HSE06. That is also its band gap, to within 0.02 eV.", "The transition across r²SCAN's least direct gap, at a point near k = (0, 0.22, 0), is weak: its Kane energy 2|p|²/m is 0.64 eV, as a mean over polarisations. The first transition at that point whose mean Kane energy is 1 eV or more lies 0.23 eV higher.", "Some polarisation reaches 1 per μm at 6.09 eV, and at 6.19 eV all of them do, a spread of 0.10 eV. The first polarisation lies nearly perpendicular to the ab plane and the last at 3° from a, 90° apart.", "Up to 13 eV, the mean ε₂, smoothed by 0.1 eV, has 5 peaks, of which the lowest in energy and the most prominent are 2.4 at 7.0 eV, 2.3 at 8.2 eV, 2.7 at 10.7 eV and 2.4 at 12.1 eV.", "Spin–orbit coupling, which is left out, narrows the least direct gap by 0.15 eV, and may move the onsets by as much.", "The remaining notes are on the crystal's structure and ground state.", "The ground state's band edges weren't searched for again with spin–orbit coupling, so its gap with that may be too wide."]}, "run_times": {"this_property": ["HSE06 single point with band energies (36 atoms, 8 k-points, bands at 6 k-points): 30 s on 32 vCPUs (AMD EPYC).", "r²SCAN single point with independent-particle optics (36 atoms, 24 k-points, 288 bands, k·p interpolation between the k-points): 62 s on 16 vCPUs (AMD EPYC).", "r²SCAN single point with independent-particle optics (36 atoms, 24 k-points, 1 k-point for the optics, 80 empty bands): 32 s on 16 vCPUs (AMD EPYC).", "Together these used 41 vCPU-minutes."]}}